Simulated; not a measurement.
{"film": "amorphous In–Ga–Zn oxide (In:Ga:Zn = 4:2:3)", "defect": "two H in an oxygen vacancy", "method": "Plane-wave PAW DFT in VASP 6.6.1, with the potentials In_d, Ga_d_GW, Zn, O and H, at 450 eV, in a periodic amorphous cell of about 72 metal atoms, made self-consistent at the one k-point (¼, ¼, ¼). Each run begins with a rough one in PBEsol, which in a charged cell gives a BRMIX warning, as it starts from neutral atoms. Every run is a single point at a structure that r²SCAN relaxed in our DFT code, in a cell that a learned potential had quenched. A defect's structure is a minimum from a search about one site. It needn't be the lowest there, nor its charge the stable one. The cell has one defect for about 100 O, and a uniform background cancels any charge. Its O are matched to the perfect film's by the least movement, which also names any vacant site, and a distance from the defect is from the nearest of that site and its H. r²SCAN and LAK are meta-GGAs, and HSE06 is a screened hybrid. A quadrupole coupling, as NMR sees it, is C_Q = eQV_zz/h, where V_zz is the largest principal value in size of the electric field gradient at the nucleus, with the atoms at rest and no spin. η is that tensor's asymmetry, from 0 to 1, and near 1 the sign of C_Q means little. Q is 2.85783 for ²H, −25.58 for ¹⁷O, 772 for ¹¹⁵In, 107 for ⁷¹Ga and 122 for ⁶⁷Zn, in mb (Pyykkö, Mol. Phys. 116, 1328, 2018), the last good to 8%. The cores are frozen, so their polarisation is left out. The atoms described are any H, any hydroxyl's O, the nearest metal to any H on metal and, where electrons are trapped, the nearby metal or pair of metals whose spheres gain most s electrons in r²SCAN. Beside an H, those must also match the metals that hold the electrons in our DFT code. If that leaves no O or no metal, the most changed one is added, which is that within 4 Å whose 1s level the defect moves most, up or down. In, Ga and Zn count as bonded to O within 2.65, 2.35 and 2.5 Å, and to H within 2.45, 2.2 and 2.25, and H to O within 1.3.", "film's_making": "The film is modelled by 6 cubic, periodic and stoichiometric cells of 168 atoms, with no surface and no hydrogen of their own. A learned potential cooled each from a melt, at 10 K/ps from 1,900 to 700 K, at no pressure. 2 more of this film's cells were dropped for beginning to crystallise. r²SCAN relaxed the cells to zero pressure, though a cube keeps a shear stress of about 1 GPa, and aged them: it put a vacancy (neutral, and +2) or a proton at each O, or a hydride beside each metal atom, relaxed, undid that and relaxed again, and kept any form that was over 0.04 eV lower with no O–O or metal–metal bond. A wider search can still find lower ones. A sputtered or ALD film isn't made so, and its structure may differ.", "known_errors": "Against PySCF's r²SCAN with all electrons in 11 small molecules, the gradients at In, Ga and Zn were on average 10 to 12% too small with the usual potentials, and 2 to 4% with semicore ones, which free the next s and p shells. With either they were about 4% too small at O, and 3% too large at H. In four cells of amorphous InGaZnO₄, semicore potentials raised In's by 10%, Ga's by 9% and Zn's by 4%. No value here is corrected for that. In five defects' cells with the usual potentials, a cutoff of 600 eV or four k-points moved an element's in r²SCAN by under 1% on average. No larger cell was tried, and no second code has repeated a film.", "lab_check": "Against seven measured couplings of Zn, Ga and O in crystalline oxides and hydroxides, r²SCAN's median miss was 20%, which misses our bar of 15%, LAK's 20% and HSE06's 18%. r²SCAN's were 20 to 26% too small at three Ga, 43% at the one Zn, and up to 17% too large at three O. With semicore potentials, which we tried afterwards, its median miss was 18%. We found none at In or H, or in a film.", "series": "Quadrupole couplings: pairs of H in oxygen vacancies in amorphous In–Ga–Zn oxide (In:Ga:Zn = 4:2:3)", "cell": {"name": "cell 4, site 127", "atoms_with_no_defect": "In32 Ga16 Zn24 O96", "side_Å": 12.96, "film's_density_g/cm³": 6.04}, "charge": "+2", "hydrogen_is": "one H on metal and a hydroxyl", "metals_about_the_vacant_site_in_the_perfect_film": "In3Zn", "atoms_within_4_Å_of_the_defect_or_described_below,_by_their_numbers_in_this_cell,_xyz_in_Å": "the vacant site: -0.15 0.09 0.16; H 167: 0.00 0.00 0.00; H 168: -2.43 -1.15 3.70; O 87: -1.58 -1.53 3.98; In 4: 1.78 0.74 0.16; O 115: -3.86 0.21 3.59; In 15: 0.47 -1.84 -0.89; Zn 66: -2.14 0.77 0.14; O 140: -2.14 -0.79 1.33; Zn 56: -1.53 -3.47 4.27; In 20: -0.06 -0.93 2.71; O 154: 1.16 1.61 -1.86; O 158: -0.19 -2.46 1.16; In 7: -2.30 1.62 3.57; O 112: 2.43 -1.28 -0.40; In 31: -4.31 -0.58 1.68; O 74: -3.06 -3.48 5.28; O 73: 1.96 -0.43 2.09; In 26: -4.81 -2.37 4.82; O 104: -1.97 1.72 -1.48; O 161: -0.25 -1.08 -2.73; O 141: -0.23 1.16 3.02; Ga 32: -0.06 2.71 1.74; O 156: 1.68 2.45 1.23; O 126: -5.27 -2.27 2.73; O 117: -2.02 2.30 1.58; Zn 52: -0.43 2.88 -1.56; Ga 44: -2.11 -2.57 0.60; Zn 62: -2.56 -2.45 -6.03; O 76: -1.49 -2.96 -1.19; Zn 59: 0.56 0.56 -3.44; O 159: -0.95 -1.47 -6.03; O 128: -1.21 1.85 5.37; O 90: -4.43 -1.74 -6.13; O 124: 1.22 -1.21 4.67; O 81: -0.46 3.85 0.21; Ga 41: 3.04 -1.84 1.39; O 153: -2.60 -4.23 1.44; In 22: -1.12 0.56 -6.02; Ga 39: -1.85 -2.00 -2.83; O 99: 0.02 -4.26 3.69; O 121: 3.82 1.12 -0.37; O 83: -4.07 -2.29 0.25", "nuclei": [{"nucleus": "²H of atom 167", "is": "an H on metal", "neighbours_(and_how_many_O_each_metal_has)": "In at 1.94 Å (5 O), In at 2.09 Å (5 O); nearest O at 2.64 and 2.72 Å", "C_Q_MHz": {"r²SCAN": -0.026, "LAK": -0.027, "HSE06": -0.028}, "η": {"r²SCAN": 0.79, "LAK": 0.77, "HSE06": 0.74}}, {"nucleus": "²H of atom 168", "is": "a hydroxyl's H", "neighbours_(and_how_many_O_each_metal_has)": "nearest O at 0.970 and 1.98 Å; its O has Zn at 1.96 Å (3 O), In at 2.08 Å (6 O)", "C_Q_MHz": {"r²SCAN": 0.279, "LAK": 0.279, "HSE06": 0.281}, "η": {"r²SCAN": 0.08, "LAK": 0.08, "HSE06": 0.08}}, {"nucleus": "¹⁷O of atom 87", "is": "a hydroxyl's O", "neighbours_(and_how_many_O_each_metal_has)": "Zn at 1.96 Å (3 O), In at 2.08 Å (6 O); H at 0.970 Å", "from_the_defect_Å": 0.97, "in_the_perfect_film": "Zn at 1.90 Å (4 O), In at 2.04 Å (6 O), In at 2.17 Å (6 O)", "moved_from_there_Å": 0.78, "in_the_perfect_film_in_r²SCAN": {"C_Q_MHz": 6.19, "η": 0.33}, "C_Q_MHz": {"r²SCAN": -6.63, "LAK": -6.85, "HSE06": -6.71}, "η": {"r²SCAN": 0.63, "LAK": 0.54, "HSE06": 0.66}}, {"nucleus": "¹¹⁵In of atom 4", "is": "the nearest metal to an H on metal", "neighbours": "O at 2.02, 2.14, 2.19, 2.26 and 2.29 Å; H at 1.94 Å; nearest metal In at 3.07 Å", "from_the_defect_Å": 1.94, "in_the_perfect_film": "O at 2.03, 2.11, 2.13, 2.17, 2.30 and 2.33 Å; nearest metal Ga at 3.09 Å", "moved_from_there_Å": 0.07, "in_the_perfect_film_in_r²SCAN": {"C_Q_MHz": 272, "η": 0.62}, "C_Q_MHz": {"r²SCAN": 216, "LAK": 215, "HSE06": 226}, "η": {"r²SCAN": 0.93, "LAK": 0.91, "HSE06": 0.95}}], "other_atoms_within_4_Å": {"columns": "the atom (and its neighbours), its distance from the defect in Å, C_Q in MHz in the perfect film in r²SCAN, the same here in r²SCAN, LAK and HSE06, and η here in r²SCAN", "rows": ["O 115 (In3, was In4) 1.98 -2.39 -1.40 -1.25 -1.52 0.78", "In 15 (5 O and 1 H, was 6 O) 2.09 93 -107 -105 -112 0.91", "Zn 66 (4 O, was 5 O) 2.10 19.3 -28.4 -28.9 -29.9 0.36", "O 140 (In2GaZn) 2.42 2.67 -2.50 -2.45 -2.48 0.66", "Zn 56 (3 O, was 4 O) 2.56 30.5 51.0 51.4 52.0 0.69", "In 20 (6 O) 2.58 -281 274 272 284 0.42", "O 154 (In2Zn2) 2.72 3.12 2.70 2.59 2.71 0.32", "O 158 (In2GaZn) 2.73 1.84 -1.94 1.93 -2.04 0.98", "In 7 (5 O, was 6 O) 2.77 -130 218 214 228 0.26", "O 112 (In3Ga) 2.78 2.01 2.20 2.13 2.22 0.73", "In 31 (6 O) 2.82 211 -150 -149 -160 0.19", "O 74 (InZn3) 2.89 2.26 2.20 2.15 2.27 0.66", "O 73 (In2Ga2) 2.89 1.95 1.47 1.38 1.55 0.53", "In 26 (5 O, was 6 O) 2.90 -187 215 213 228 0.84", "O 104 (InZn2, was InZn3) 2.95 3.09 4.00 3.73 4.16 0.65", "O 161 (InGaZn) 2.95 5.05 5.30 4.90 5.55 0.48", "O 141 (In2Ga2) 3.05 2.94 -2.00 -1.91 -2.12 0.65", "Ga 32 (5 O, was 4 O) 3.06 16.7 18.0 18.1 18.7 0.67", "O 156 (InGaZn) 3.17 3.56 5.00 4.63 5.25 0.40", "O 126 (In4) 3.21 1.48 1.73 1.68 1.78 0.93", "O 117 (InGaZn2, was InZn2) 3.22 4.09 -1.09 -1.03 -1.19 0.57", "Zn 52 (4 O) 3.29 14.7 12.0 12.1 12.1 0.41", "Ga 44 (5 O) 3.33 13.2 11.2 11.2 11.6 0.65", "Zn 62 (4 O) 3.48 28.6 24.6 24.9 24.8 0.69", "O 76 (In2Ga2) 3.52 3.46 3.12 2.95 3.18 0.62", "Zn 59 (4 O) 3.53 15.4 16.3 16.7 16.6 0.51", "O 159 (In2Zn, was In2Zn2) 3.56 4.52 5.85 5.39 6.12 0.34", "O 128 (In2Ga) 3.64 3.86 4.01 3.67 4.24 0.47", "O 90 (In2Zn2) 3.76 -2.88 -2.75 -2.69 -2.94 0.35", "O 124 (In2Ga, was InGa) 3.77 -5.12 5.83 5.45 6.14 0.37", "O 81 (InGaZn2) 3.78 -2.13 1.67 1.58 1.76 0.67", "Ga 41 (5 O) 3.82 7.4 7.0 7.2 7.3 0.45", "O 153 (InGa2) 3.83 5.26 -4.47 -4.21 4.71 1.00", "In 22 (5 O) 3.88 -234 -234 -230 -249 0.86", "Ga 39 (4 O) 3.92 17.2 19.7 19.6 20.4 0.88", "O 99 (GaZn2) 3.97 5.79 5.93 5.57 6.09 0.15", "O 121 (In4) 4.00 -3.40 -3.46 -3.30 -3.63 0.15", "O 83 (In3Ga) 4.00 3.16 2.33 2.19 2.37 0.92"]}, "run_times": ["r²SCAN ground state, with core levels and field gradients, in VASP, 2 runs (168 to 169 atoms): 419 to 431 s each on 16 vCPUs (AMD EPYC).", "LAK ground state, with core levels and field gradients, in VASP (169 atoms): 889 s on 16 vCPUs (AMD EPYC).", "HSE06 ground state, with core levels and field gradients, in VASP (169 atoms): 2,185 s on 16 vCPUs (Intel Xeon)."]}